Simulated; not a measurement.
{"series": "Gases splitting across W–O in amorphous WO₃", "what_changes": "the gas", "about": "These values are gathered from the members' own records, and the series may have further members that aren't given here. A pair of members is compared in the methods that have both. The methods disagree on it if two put it in opposite orders, each by more than any stated margin, and it's otherwise too close to tell if one is within that margin. Signs are counted likewise. A percentage is null where the mean size is within the margin. Agreement between methods doesn't show that they're right.", "quantities": [{"quantity": "the lowest top over the free gas, in eV", "methods_and_checks": ["Plane-wave PAW DFT in VASP 6.6.1, at Γ, in periodic amorphous cells with no surface, which a learned potential quenched or annealed and DFT relaxed. The learned potential PET-MAD searched the bonds, and r²SCAN+rVV10 repeated a few. The other methods are single points at its structures. A molecule H–Y splits across a bond M–X, to give M–Y and X–H. It reacts, with no second one to help it, and energies have no zero-point term. A top is a path's highest saddle, and its barrier counts from the lowest minimum found before it, inside the film. A lowest value is among the few bonds that DFT repeated, and a typical one is a mean over about three near the potential's median. Energies over the free gas include the strain of making room in a cell of fixed volume, which a surface would spare, and which can outweigh the bonds' own energies in a dense film or for a large molecule. At a metal, Y usually ends among several cations, of which M is only one and needn't be the nearest, so a film's different bonds can give much the same products. In a silicate X may have no second Si, so that the reaction there cuts no bridge between two Si. These reactions missed our thin check against measurements: the lowest energies of reaction were about 1.1 eV (530%) too low, the measured ones lay between our lowest and typical ones, and one of three orders was wrong. In small molecules all four functionals put such tops about 0.2 eV (15%) under CCSD(T)'s, so their agreement doesn't bound the error. A typical value is also unsure by about 0.2 eV (11 to 27%), from the choice of bonds. In films with a metal, a harder search moved values by up to 0.4 eV (about half their size), and a large molecule's typical ones by far more."], "members": [{"member": "H₂", "note": "None is given, as at a bond that DFT didn't try or didn't finish the potential puts the path 0.5 eV or more under DFT's lowest."}, {"member": "NH₃", "r²SCAN+rVV10": -0.68, "r²SCAN": -0.48, "rev-vdW-DF2": -0.59, "PBE0-D3(BJ)": -0.88}, {"member": "H₂O", "note": "Of the 6 bonds studied, the molecule falls apart from a start with the bond already open at 1. The lowest start from which it falls apart lies about 0.6 eV under the free gas, in r²SCAN+rVV10."}, {"member": "HF", "note": "Of the 5 bonds studied, the molecule falls apart with no barrier once it's put there at 1. The lowest start with no barrier lies about 0.0 eV over the free gas, in r²SCAN+rVV10. M and X stay bonded. The path's stretches weren't all joined by saddles' own descents, so it may have a further hump.", "r²SCAN+rVV10": -0.51, "r²SCAN": -0.39, "rev-vdW-DF2": -0.36, "PBE0-D3(BJ)": -0.31}, {"member": "H₂S", "note": "M and X stay bonded.", "r²SCAN+rVV10": -0.28, "r²SCAN": -0.03, "rev-vdW-DF2": -0.21, "PBE0-D3(BJ)": -0.17}, {"member": "HCl", "note": "Of the 6 bonds studied, the molecule splits at another bond first at 2. By the potential, the molecule splits at another bond first at 5 of 24 random bonds, so it may have easier ways to react. M and X stay bonded.", "r²SCAN+rVV10": -0.22, "r²SCAN": 0.02, "rev-vdW-DF2": -0.11, "PBE0-D3(BJ)": 0.01}, {"member": "HBr", "note": "Of the 6 bonds studied, the molecule splits at another bond first at 3. By the potential, the molecule splits at another bond first at 7 of 24 random bonds, so it may have easier ways to react. M and X stay bonded.", "r²SCAN+rVV10": -0.23, "r²SCAN": 0.02, "rev-vdW-DF2": -0.14, "PBE0-D3(BJ)": -0.05}], "agreement": {"margin": 0.1, "all methods": {"on_each_member's_sign": {"agree": 2, "disagree": 0, "too_close_to_tell": 3}, "on_each_pair's_order": {"agree": 6, "disagree": 0, "too_close_to_tell": 4}}, "r²SCAN against r²SCAN+rVV10": {"on_each_member's_sign": {"agree": 2, "disagree": 0, "too_close_to_tell": 3}, "on_each_pair's_order": {"agree": 6, "disagree": 0, "too_close_to_tell": 4}, "mean_difference": 0.212, "mean_absolute_difference_as_percent_of_the_mean_size": 55.2, "mean_absolute_difference_in_changes_between_members_as_percent_of_their_mean_size": 25.8}, "rev-vdW-DF2 against r²SCAN+rVV10": {"on_each_member's_sign": {"agree": 5, "disagree": 0}, "on_each_pair's_order": {"agree": 7, "disagree": 0, "too_close_to_tell": 3}, "mean_difference": 0.102, "mean_absolute_difference_as_percent_of_the_mean_size": 26.6, "mean_absolute_difference_in_changes_between_members_as_percent_of_their_mean_size": 15.0}, "PBE0-D3(BJ) against r²SCAN+rVV10": {"on_each_member's_sign": {"agree": 3, "disagree": 0, "too_close_to_tell": 2}, "on_each_pair's_order": {"agree": 7, "disagree": 0, "too_close_to_tell": 3}, "mean_difference": 0.104, "mean_absolute_difference_as_percent_of_the_mean_size": 47.9, "mean_absolute_difference_in_changes_between_members_as_percent_of_their_mean_size": 79.2}}}, {"quantity": "the barrier at the bond with the lowest top, in eV", "methods_and_checks": ["Plane-wave PAW DFT in VASP 6.6.1, at Γ, in periodic amorphous cells with no surface, which a learned potential quenched or annealed and DFT relaxed. The learned potential PET-MAD searched the bonds, and r²SCAN+rVV10 repeated a few. The other methods are single points at its structures. A molecule H–Y splits across a bond M–X, to give M–Y and X–H. It reacts, with no second one to help it, and energies have no zero-point term. A top is a path's highest saddle, and its barrier counts from the lowest minimum found before it, inside the film. A lowest value is among the few bonds that DFT repeated, and a typical one is a mean over about three near the potential's median. Energies over the free gas include the strain of making room in a cell of fixed volume, which a surface would spare, and which can outweigh the bonds' own energies in a dense film or for a large molecule. At a metal, Y usually ends among several cations, of which M is only one and needn't be the nearest, so a film's different bonds can give much the same products. In a silicate X may have no second Si, so that the reaction there cuts no bridge between two Si. These reactions missed our thin check against measurements: the lowest energies of reaction were about 1.1 eV (530%) too low, the measured ones lay between our lowest and typical ones, and one of three orders was wrong. In small molecules all four functionals put such tops about 0.2 eV (15%) under CCSD(T)'s, so their agreement doesn't bound the error. A typical value is also unsure by about 0.2 eV (11 to 27%), from the choice of bonds. In films with a metal, a harder search moved values by up to 0.4 eV (about half their size), and a large molecule's typical ones by far more."], "members": [{"member": "H₂", "note": "None is given, as at a bond that DFT didn't try or didn't finish the potential puts the path 0.5 eV or more under DFT's lowest."}, {"member": "NH₃", "r²SCAN+rVV10": 1.15, "r²SCAN": 1.14, "rev-vdW-DF2": 1.08, "PBE0-D3(BJ)": 0.9}, {"member": "H₂O", "note": "Of the 6 bonds studied, the molecule falls apart from a start with the bond already open at 1."}, {"member": "HF", "note": "Of the 5 bonds studied, the molecule falls apart with no barrier once it's put there at 1. M and X stay bonded. The path's stretches weren't all joined by saddles' own descents, so it may have a further hump.", "r²SCAN+rVV10": 0.06, "r²SCAN": 0.06, "rev-vdW-DF2": 0.05, "PBE0-D3(BJ)": 0.0}, {"member": "H₂S", "note": "M and X stay bonded.", "r²SCAN+rVV10": 0.53, "r²SCAN": 0.54, "rev-vdW-DF2": 0.52, "PBE0-D3(BJ)": 0.59}, {"member": "HCl", "note": "Of the 6 bonds studied, the molecule splits at another bond first at 2. By the potential, the molecule splits at another bond first at 5 of 24 random bonds, so it may have easier ways to react. M and X stay bonded.", "r²SCAN+rVV10": 0.2, "r²SCAN": 0.24, "rev-vdW-DF2": 0.22, "PBE0-D3(BJ)": 0.38}, {"member": "HBr", "note": "Of the 6 bonds studied, the molecule splits at another bond first at 3. By the potential, the molecule splits at another bond first at 7 of 24 random bonds, so it may have easier ways to react. M and X stay bonded.", "r²SCAN+rVV10": 0.24, "r²SCAN": 0.27, "rev-vdW-DF2": 0.25, "PBE0-D3(BJ)": 0.39}], "agreement": {"margin": 0.1, "all methods": {"on_each_member's_sign": {"agree": 4, "disagree": 0, "too_close_to_tell": 1}, "on_each_pair's_order": {"agree": 9, "disagree": 0, "too_close_to_tell": 1}}, "r²SCAN against r²SCAN+rVV10": {"on_each_member's_sign": {"agree": 4, "disagree": 0, "too_close_to_tell": 1}, "on_each_pair's_order": {"agree": 9, "disagree": 0, "too_close_to_tell": 1}, "mean_difference": 0.014, "mean_absolute_difference_as_percent_of_the_mean_size": 4.1, "mean_absolute_difference_in_changes_between_members_as_percent_of_their_mean_size": 5.2}, "rev-vdW-DF2 against r²SCAN+rVV10": {"on_each_member's_sign": {"agree": 4, "disagree": 0, "too_close_to_tell": 1}, "on_each_pair's_order": {"agree": 9, "disagree": 0, "too_close_to_tell": 1}, "mean_difference": -0.012, "mean_absolute_difference_as_percent_of_the_mean_size": 5.5, "mean_absolute_difference_in_changes_between_members_as_percent_of_their_mean_size": 8.0}, "PBE0-D3(BJ) against r²SCAN+rVV10": {"on_each_member's_sign": {"agree": 4, "disagree": 0, "too_close_to_tell": 1}, "on_each_pair's_order": {"agree": 9, "disagree": 0, "too_close_to_tell": 1}, "mean_difference": 0.016, "mean_absolute_difference_as_percent_of_the_mean_size": 32.1, "mean_absolute_difference_in_changes_between_members_as_percent_of_their_mean_size": 42.6}}}, {"quantity": "the lowest energy of reaction, in eV", "methods_and_checks": ["Plane-wave PAW DFT in VASP 6.6.1, at Γ, in periodic amorphous cells with no surface, which a learned potential quenched or annealed and DFT relaxed. The learned potential PET-MAD searched the bonds, and r²SCAN+rVV10 repeated a few. The other methods are single points at its structures. A molecule H–Y splits across a bond M–X, to give M–Y and X–H. It reacts, with no second one to help it, and energies have no zero-point term. A top is a path's highest saddle, and its barrier counts from the lowest minimum found before it, inside the film. A lowest value is among the few bonds that DFT repeated, and a typical one is a mean over about three near the potential's median. Energies over the free gas include the strain of making room in a cell of fixed volume, which a surface would spare, and which can outweigh the bonds' own energies in a dense film or for a large molecule. At a metal, Y usually ends among several cations, of which M is only one and needn't be the nearest, so a film's different bonds can give much the same products. In a silicate X may have no second Si, so that the reaction there cuts no bridge between two Si. These reactions missed our thin check against measurements: the lowest energies of reaction were about 1.1 eV (530%) too low, the measured ones lay between our lowest and typical ones, and one of three orders was wrong. In small molecules all four functionals put such tops about 0.2 eV (15%) under CCSD(T)'s, so their agreement doesn't bound the error. A typical value is also unsure by about 0.2 eV (11 to 27%), from the choice of bonds. In films with a metal, a harder search moved values by up to 0.4 eV (about half their size), and a large molecule's typical ones by far more."], "members": [{"member": "H₂", "note": "H₂ might instead reduce the cations, with both H on O, which wasn't searched, and may end far lower. M and X stay bonded.", "r²SCAN+rVV10": -0.21, "r²SCAN": -0.23, "rev-vdW-DF2": -0.23, "PBE0-D3(BJ)": -0.59}, {"member": "NH₃", "note": "M and X stay bonded.", "r²SCAN+rVV10": -1.22, "r²SCAN": -0.97, "rev-vdW-DF2": -0.99, "PBE0-D3(BJ)": -1.08}, {"member": "H₂O", "r²SCAN+rVV10": -1.32, "r²SCAN": -1.14, "rev-vdW-DF2": -1.23, "PBE0-D3(BJ)": -1.3}, {"member": "HF", "note": "M and X stay bonded.", "r²SCAN+rVV10": -1.43, "r²SCAN": -1.32, "rev-vdW-DF2": -1.23, "PBE0-D3(BJ)": -0.98}, {"member": "H₂S", "note": "M and X stay bonded.", "r²SCAN+rVV10": -1.06, "r²SCAN": -0.78, "rev-vdW-DF2": -0.93, "PBE0-D3(BJ)": -1.14}, {"member": "HCl", "r²SCAN+rVV10": -1.27, "r²SCAN": -1.05, "rev-vdW-DF2": -1.15, "PBE0-D3(BJ)": -0.96}, {"member": "HBr", "r²SCAN+rVV10": -1.29, "r²SCAN": -1.04, "rev-vdW-DF2": -1.19, "PBE0-D3(BJ)": -1.02}], "agreement": {"margin": 0.1, "all methods": {"on_each_member's_sign": {"agree": 7, "disagree": 0}, "on_each_pair's_order": {"agree": 7, "disagree": 5, "too_close_to_tell": 9}}, "r²SCAN against r²SCAN+rVV10": {"on_each_member's_sign": {"agree": 7, "disagree": 0}, "on_each_pair's_order": {"agree": 15, "disagree": 0, "too_close_to_tell": 6}, "mean_difference": 0.181, "mean_absolute_difference_as_percent_of_the_mean_size": 16.8, "mean_absolute_difference_in_changes_between_members_as_percent_of_their_mean_size": 29.4}, "rev-vdW-DF2 against r²SCAN+rVV10": {"on_each_member's_sign": {"agree": 7, "disagree": 0}, "on_each_pair's_order": {"agree": 11, "disagree": 0, "too_close_to_tell": 10}, "mean_difference": 0.121, "mean_absolute_difference_as_percent_of_the_mean_size": 11.4, "mean_absolute_difference_in_changes_between_members_as_percent_of_their_mean_size": 23.5}, "PBE0-D3(BJ) against r²SCAN+rVV10": {"on_each_member's_sign": {"agree": 7, "disagree": 0}, "on_each_pair's_order": {"agree": 7, "disagree": 4, "too_close_to_tell": 10}, "mean_difference": 0.104, "mean_absolute_difference_as_percent_of_the_mean_size": 21.2, "mean_absolute_difference_in_changes_between_members_as_percent_of_their_mean_size": 82.8}}}, {"quantity": "a typical top over the free gas, in eV", "methods_and_checks": ["Plane-wave PAW DFT in VASP 6.6.1, at Γ, in periodic amorphous cells with no surface, which a learned potential quenched or annealed and DFT relaxed. The learned potential PET-MAD searched the bonds, and r²SCAN+rVV10 repeated a few. The other methods are single points at its structures. A molecule H–Y splits across a bond M–X, to give M–Y and X–H. It reacts, with no second one to help it, and energies have no zero-point term. A top is a path's highest saddle, and its barrier counts from the lowest minimum found before it, inside the film. A lowest value is among the few bonds that DFT repeated, and a typical one is a mean over about three near the potential's median. Energies over the free gas include the strain of making room in a cell of fixed volume, which a surface would spare, and which can outweigh the bonds' own energies in a dense film or for a large molecule. At a metal, Y usually ends among several cations, of which M is only one and needn't be the nearest, so a film's different bonds can give much the same products. In a silicate X may have no second Si, so that the reaction there cuts no bridge between two Si. These reactions missed our thin check against measurements: the lowest energies of reaction were about 1.1 eV (530%) too low, the measured ones lay between our lowest and typical ones, and one of three orders was wrong. In small molecules all four functionals put such tops about 0.2 eV (15%) under CCSD(T)'s, so their agreement doesn't bound the error. A typical value is also unsure by about 0.2 eV (11 to 27%), from the choice of bonds. In films with a metal, a harder search moved values by up to 0.4 eV (about half their size), and a large molecule's typical ones by far more."], "members": [{"member": "H₂", "note": "It's over 3 bonds. M and X stay bonded at 3 of them.", "r²SCAN+rVV10": 1.72, "r²SCAN": 1.81, "rev-vdW-DF2": 1.73, "PBE0-D3(BJ)": 1.74}, {"member": "NH₃", "note": "It's over 3 bonds. M and X stay bonded at 3 of them.", "r²SCAN+rVV10": 0.68, "r²SCAN": 0.89, "rev-vdW-DF2": 0.73, "PBE0-D3(BJ)": 0.83}, {"member": "H₂O", "note": "It's over 3 bonds. M and X stay bonded at 2 of them. A doubt at one of them: The path's own end is only 0.02 eV under its top, so the way on to the products' lowest form may pass higher.", "r²SCAN+rVV10": 0.39, "r²SCAN": 0.57, "rev-vdW-DF2": 0.46, "PBE0-D3(BJ)": 0.54}, {"member": "HF", "note": "It's over 3 bonds. M and X stay bonded at 2 of them.", "r²SCAN+rVV10": 0.52, "r²SCAN": 0.65, "rev-vdW-DF2": 0.6, "PBE0-D3(BJ)": 0.74}, {"member": "H₂S", "note": "It's over 3 bonds. M and X stay bonded at 3 of them. A doubt at one of them: The path's stretches weren't all joined by saddles' own descents, so it may have a further hump.", "r²SCAN+rVV10": 0.57, "r²SCAN": 0.86, "rev-vdW-DF2": 0.64, "PBE0-D3(BJ)": 0.59}, {"member": "HCl", "note": "It's over 3 bonds. M and X stay bonded at 3 of them.", "r²SCAN+rVV10": 0.52, "r²SCAN": 0.79, "rev-vdW-DF2": 0.6, "PBE0-D3(BJ)": 0.63}, {"member": "HBr", "note": "It's over 2 bonds. The potential found a path of this reaction's own at only 15 of 24 random bonds. M and X stay bonded at 2 of them.", "r²SCAN+rVV10": 0.37, "r²SCAN": 0.67, "rev-vdW-DF2": 0.43, "PBE0-D3(BJ)": 0.52}], "agreement": {"margin": 0.1, "all methods": {"on_each_member's_sign": {"agree": 7, "disagree": 0}, "on_each_pair's_order": {"agree": 9, "disagree": 2, "too_close_to_tell": 10}}, "r²SCAN against r²SCAN+rVV10": {"on_each_member's_sign": {"agree": 7, "disagree": 0}, "on_each_pair's_order": {"agree": 13, "disagree": 0, "too_close_to_tell": 8}, "mean_difference": 0.21, "mean_absolute_difference_as_percent_of_the_mean_size": 30.8, "mean_absolute_difference_in_changes_between_members_as_percent_of_their_mean_size": 22.2}, "rev-vdW-DF2 against r²SCAN+rVV10": {"on_each_member's_sign": {"agree": 7, "disagree": 0}, "on_each_pair's_order": {"agree": 16, "disagree": 0, "too_close_to_tell": 5}, "mean_difference": 0.06, "mean_absolute_difference_as_percent_of_the_mean_size": 8.8, "mean_absolute_difference_in_changes_between_members_as_percent_of_their_mean_size": 6.0}, "PBE0-D3(BJ) against r²SCAN+rVV10": {"on_each_member's_sign": {"agree": 7, "disagree": 0}, "on_each_pair's_order": {"agree": 13, "disagree": 0, "too_close_to_tell": 8}, "mean_difference": 0.117, "mean_absolute_difference_as_percent_of_the_mean_size": 17.2, "mean_absolute_difference_in_changes_between_members_as_percent_of_their_mean_size": 19.2}}}, {"quantity": "a typical energy of reaction, in eV", "methods_and_checks": ["Plane-wave PAW DFT in VASP 6.6.1, at Γ, in periodic amorphous cells with no surface, which a learned potential quenched or annealed and DFT relaxed. The learned potential PET-MAD searched the bonds, and r²SCAN+rVV10 repeated a few. The other methods are single points at its structures. A molecule H–Y splits across a bond M–X, to give M–Y and X–H. It reacts, with no second one to help it, and energies have no zero-point term. A top is a path's highest saddle, and its barrier counts from the lowest minimum found before it, inside the film. A lowest value is among the few bonds that DFT repeated, and a typical one is a mean over about three near the potential's median. Energies over the free gas include the strain of making room in a cell of fixed volume, which a surface would spare, and which can outweigh the bonds' own energies in a dense film or for a large molecule. At a metal, Y usually ends among several cations, of which M is only one and needn't be the nearest, so a film's different bonds can give much the same products. In a silicate X may have no second Si, so that the reaction there cuts no bridge between two Si. These reactions missed our thin check against measurements: the lowest energies of reaction were about 1.1 eV (530%) too low, the measured ones lay between our lowest and typical ones, and one of three orders was wrong. In small molecules all four functionals put such tops about 0.2 eV (15%) under CCSD(T)'s, so their agreement doesn't bound the error. A typical value is also unsure by about 0.2 eV (11 to 27%), from the choice of bonds. In films with a metal, a harder search moved values by up to 0.4 eV (about half their size), and a large molecule's typical ones by far more."], "members": [{"member": "H₂", "note": "It's over 3 bonds. M and X stay bonded at 3 of them.", "r²SCAN+rVV10": 0.77, "r²SCAN": 0.85, "rev-vdW-DF2": 0.83, "PBE0-D3(BJ)": 0.75}, {"member": "NH₃", "note": "It's over 3 bonds. M and X stay bonded at 3 of them.", "r²SCAN+rVV10": -0.11, "r²SCAN": 0.1, "rev-vdW-DF2": -0.04, "PBE0-D3(BJ)": 0.01}, {"member": "H₂O", "note": "It's over 3 bonds. M and X stay bonded at 2 of them.", "r²SCAN+rVV10": -0.04, "r²SCAN": 0.13, "rev-vdW-DF2": 0.07, "PBE0-D3(BJ)": 0.08}, {"member": "HF", "note": "It's over 3 bonds. M and X stay bonded at 2 of them.", "r²SCAN+rVV10": -0.17, "r²SCAN": -0.02, "rev-vdW-DF2": -0.02, "PBE0-D3(BJ)": 0.02}, {"member": "H₂S", "note": "It's over 3 bonds. M and X stay bonded at 3 of them.", "r²SCAN+rVV10": -0.09, "r²SCAN": 0.2, "rev-vdW-DF2": 0.0, "PBE0-D3(BJ)": -0.02}, {"member": "HCl", "note": "It's over 3 bonds. M and X stay bonded at 3 of them.", "r²SCAN+rVV10": -0.13, "r²SCAN": 0.16, "rev-vdW-DF2": -0.01, "PBE0-D3(BJ)": 0.03}, {"member": "HBr", "note": "It's over 2 bonds. The potential found a path of this reaction's own at only 15 of 24 random bonds. M and X stay bonded at 2 of them.", "r²SCAN+rVV10": -0.34, "r²SCAN": -0.04, "rev-vdW-DF2": -0.25, "PBE0-D3(BJ)": -0.17}], "agreement": {"margin": 0.1, "all methods": {"on_each_member's_sign": {"agree": 1, "disagree": 1, "too_close_to_tell": 5}, "on_each_pair's_order": {"agree": 10, "disagree": 0, "too_close_to_tell": 11}}, "r²SCAN against r²SCAN+rVV10": {"on_each_member's_sign": {"agree": 1, "disagree": 1, "too_close_to_tell": 5}, "on_each_pair's_order": {"agree": 11, "disagree": 0, "too_close_to_tell": 10}, "mean_difference": 0.213, "mean_absolute_difference_as_percent_of_the_mean_size": 90.3, "mean_absolute_difference_in_changes_between_members_as_percent_of_their_mean_size": 29.2}, "rev-vdW-DF2 against r²SCAN+rVV10": {"on_each_member's_sign": {"agree": 2, "disagree": 0, "too_close_to_tell": 5}, "on_each_pair's_order": {"agree": 11, "disagree": 0, "too_close_to_tell": 10}, "mean_difference": 0.0986, "mean_absolute_difference_as_percent_of_the_mean_size": 41.8, "mean_absolute_difference_in_changes_between_members_as_percent_of_their_mean_size": 10.7}, "PBE0-D3(BJ) against r²SCAN+rVV10": {"on_each_member's_sign": {"agree": 2, "disagree": 0, "too_close_to_tell": 5}, "on_each_pair's_order": {"agree": 11, "disagree": 0, "too_close_to_tell": 10}, "mean_difference": 0.116, "mean_absolute_difference_as_percent_of_the_mean_size": 51.5, "mean_absolute_difference_in_changes_between_members_as_percent_of_their_mean_size": 24.0}}}]}